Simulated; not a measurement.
{"material": "amorphous Si₉₃Al₇ oxynitride with 62% N", "family": "silicate glasses and oxynitrides", "design": {"base": "Si", "second": "Al", "second_percent": 7, "third": null, "third_percent": 0, "fourth": null, "fourth_percent": 0, "nitrogen": 62}, "nominal_atomic_percent": {"Al": 2.8, "N": 37.2, "O": 22.8, "Si": 37.2}, "method": "One cell of this glass, which learned potentials quenched from the melt and DFT then relaxed. One cell's values scatter about the glass's. Springs kept the hot anions from pairing. So fast a quench leaves more disorder than a real glass has, and the composition may really crystallise or unmix. VASP then calculated the cells in r²SCAN+rVV10 at one k-point, without spin. A cell counts as relaxed if no force is over 0.15 eV/Å. A learned potential proposes how the ions follow a strain or a field, and directions in which it slides are pinned. That can leave one cell's modulus a fifth too high. The moduli are Voigt's averages, an upper bound. Neighbours are counted within 1.32 times the cation's usual distance to its three nearest anions, and their means are over the cations. The mean bond length averages each kind of bond's median. The formation energy is from the elements' crystals and molecules, whose runs had their own cutoff and k-meshes, with no correction. The electrons' responses are plain r²SCAN's. The spectrum is of independent electrons on a finer mesh, with the empty bands raised by HSE06's shift. Tauc's line is fitted where α is 30,000 to 200,000 per cm, and no gap is given where it ends well below the cells' lowest transitions. The index is at 633 nm, from ε∞ in a finite field, with that spectrum's dispersion.", "check_against_measurements": {"summary": "Against measurements on dense films and bulk glasses of oxides and oxynitrides, this method's mean error, and its root-mean-square error in a change, were: density 1% low and 5% (45 cases); Young's modulus 18% low and 21% (29 cases); index 1% high and 3% (34 cases); dielectric constant κ 3% low and 37% (76 cases); Tauc gap 13% low and 23% (31 cases, and 1 with no value). Over amorphous materials of all sorts, they were 1% high and 2% for 50 bond lengths, and 1% high and 13% for 53 coordination numbers. No formation energy or thermal conductivity was compared.", "properties": {"density": {"bar": "met", "least_change_taken_as_resolved": "12%"}, "Young's modulus": {"bar": "missed, with an error in a change of 21% (23% among films), against a bar of 11% and 64% for predicting no change", "least_change_taken_as_resolved": "26%"}, "refractive index": {"bar": "missed, with an error in a change of 4.1% among films, against a bar of 3.5% and 19% for predicting no change", "least_change_taken_as_resolved": "7%"}, "dielectric constant κ": {"bar": "missed, with an error in a change of 37% (45% among films), against a bar of 15% and 90% for predicting no change", "least_change_taken_as_resolved": "45%"}, "Tauc gap": {"bar": "missed, with an error in a change of 23%, against a bar of 9% and 39% for predicting no change", "least_change_taken_as_resolved": "26%"}, "mean bond length": {"bar": "missed, with an error in a change of 2.7% among films, against a bar of 2% and 22% for predicting no change", "least_change_taken_as_resolved": "4%"}, "mean coordination number": {"bar": "missed, with an error in a change of 13% (15% among films), against a bar of 10% and 69% for predicting no change", "least_change_taken_as_resolved": "17%"}}}, "atoms_in_the_cell": {"Al": 3, "N": 37, "O": 23, "Si": 37}, "density_g_per_cm3": 2.906, "youngs_modulus_gpa": 209.736, "mean_coordination": 4.0, "mean_bond_length_angstrom": 1.713, "formation_energy_ev_per_atom": -1.761, "static_dielectric_constant": 6.932, "refractive_index": 1.845, "tauc_gap_ev": 5.361, "bulk_modulus_gpa": 132.864, "shear_modulus_gpa": 84.783, "electronic_dielectric_constant": 3.33, "hse06_gap_between_levels_at_gamma_ev": 4.68, "failures": [], "structure_from_the_learned_potential": {"cubic_cell_side_angstrom": 10.48, "positions_angstrom": {"Al": [[1.499, 8.766, 8.427], [1.785, 9.667, 1.011], [5.655, 0.228, 0.031]], "N": [[8.922, 9.212, 3.312], [3.946, 6.915, 1.042], [8.619, 6.375, 8.827], [6.417, 6.727, 5.019], [3.4, 3.5, 5.1], [1.677, 5.239, 5.122], [3.222, 10.326, 2.087], [4.83, 1.838, 3.354], [7.631, 9.05, 8.998], [5.584, 8.003, 7.363], [3.733, 6.512, 8.801], [5.369, 1.369, 5.946], [5.144, 4.389, 1.301], [2.162, 8.614, 10.083], [9.529, 1.365, 2.323], [7.034, 0.158, 1.503], [9.921, 6.538, 3.702], [2.331, 10.25, 4.788], [1.727, 5.752, 10.003], [6.192, 7.95, 2.38], [0.628, 3.145, 0.825], [7.429, 0.998, 4.093], [2.132, 4.124, 7.616], [5.284, 0.055, 8.685], [2.662, 8.178, 7.041], [4.275, 5.837, 6.233], [4.31, 5.851, 3.536], [8.384, 8.247, 6.57], [1.129, 2.149, 6.07], [3.478, 3.713, 9.624], [7.215, 2.673, 1.79], [1.642, 1.929, 3.266], [9.353, 0.798, 7.695], [1.199, 1.867, 8.812], [8.997, 1.756, 10.106], [8.679, 8.119, 0.891], [0.714, 8.096, 5.089]], "O": [[1.289, 8.756, 2.64], [7.27, 4.338, 10.077], [6.772, 2.133, 8.215], [10.285, 8.324, 8.191], [3.939, 8.312, 3.968], [6.549, 6.842, 10.326], [10.023, 3.894, 3.2], [5.959, 3.911, 5.121], [7.856, 5.217, 2.126], [2.403, 4.874, 1.917], [1.214, 10.161, 7.168], [3.174, 2.418, 1.279], [10.07, 6.05, 6.547], [10.324, 5.622, 1.276], [6.228, 9.227, 4.968], [3.838, 1.946, 7.786], [10.2, 0.51, 4.743], [6.759, 5.112, 7.361], [5.312, 1.894, 0.131], [0.755, 0.421, 0.475], [8.813, 3.618, 8.136], [5.302, 8.906, 10.362], [7.272, 10.472, 6.781]], "Si": [[5.929, 5.32, 5.968], [1.925, 3.704, 5.998], [6.89, 4.25, 1.199], [0.403, 6.367, 5.16], [9.362, 7.156, 7.5], [10.336, 8.221, 3.558], [0.304, 1.797, 10.282], [0.258, 2.618, 2.433], [2.832, 9.342, 3.408], [6.552, 0.303, 5.378], [0.511, 1.193, 7.401], [8.479, 9.701, 7.601], [1.81, 9.091, 5.934], [7.822, 4.861, 8.619], [2.658, 2.733, 8.507], [2.807, 5.086, 8.848], [5.504, 7.573, 0.849], [8.382, 2.074, 8.506], [5.371, 1.378, 7.683], [5.937, 9.029, 8.671], [8.285, 1.502, 1.132], [9.434, 5.326, 2.589], [3.929, 5.447, 1.944], [2.846, 7.094, 10.189], [9.012, 0.416, 3.646], [6.426, 1.48, 2.739], [4.862, 2.663, 4.934], [1.157, 4.811, 0.811], [1.247, 1.123, 4.691], [3.407, 5.242, 4.867], [7.755, 8.848, 2.032], [4.034, 7.19, 7.277], [8.026, 7.582, 9.961], [6.752, 8.055, 6.034], [5.302, 7.308, 3.758], [4.352, 3.125, 0.436], [3.236, 1.503, 2.571]]}}, "structure_relaxed_by_dft": {"cubic_cell_side_angstrom": 10.466, "positions_angstrom": {"Al": [[1.505, 8.752, 8.406], [1.781, 9.654, 1.0], [5.629, 0.229, 0.045]], "N": [[8.91, 9.208, 3.308], [3.941, 6.912, 1.045], [8.618, 6.363, 8.821], [6.425, 6.705, 5.014], [3.391, 3.495, 5.097], [1.682, 5.239, 5.112], [3.222, 10.31, 2.072], [4.817, 1.83, 3.348], [7.633, 9.044, 8.997], [5.589, 7.991, 7.356], [3.72, 6.508, 8.784], [5.346, 1.349, 5.935], [5.131, 4.386, 1.304], [2.175, 8.613, 10.059], [9.509, 1.368, 2.321], [7.021, 0.157, 1.505], [9.9, 6.532, 3.702], [2.335, 10.242, 4.771], [1.725, 5.746, 9.997], [6.191, 7.939, 2.38], [0.617, 3.145, 0.821], [7.419, 0.997, 4.097], [2.119, 4.119, 7.608], [5.264, 0.052, 8.686], [2.674, 8.174, 7.02], [4.283, 5.827, 6.225], [4.307, 5.851, 3.535], [8.385, 8.239, 6.563], [1.125, 2.148, 6.063], [3.478, 3.709, 9.601], [7.2, 2.671, 1.785], [1.639, 1.931, 3.257], [9.335, 0.792, 7.674], [1.192, 1.859, 8.798], [8.978, 1.747, 10.086], [8.681, 8.099, 0.901], [0.72, 8.088, 5.071]], "O": [[1.29, 8.736, 2.624], [7.265, 4.326, 10.069], [6.757, 2.132, 8.196], [10.287, 8.303, 8.177], [3.936, 8.303, 3.964], [6.539, 6.836, 10.305], [10.003, 3.892, 3.201], [5.952, 3.893, 5.121], [7.831, 5.218, 2.133], [2.386, 4.879, 1.927], [1.22, 10.148, 7.152], [3.166, 2.412, 1.264], [10.05, 6.031, 6.528], [10.295, 5.621, 1.276], [6.223, 9.2, 4.953], [3.826, 1.939, 7.764], [10.19, 0.512, 4.74], [6.753, 5.094, 7.362], [5.311, 1.895, 0.129], [0.742, 0.418, 0.487], [8.812, 3.613, 8.121], [5.302, 8.902, 10.356], [7.24, 10.446, 6.782]], "Si": [[5.932, 5.307, 5.964], [1.917, 3.704, 5.99], [6.873, 4.243, 1.204], [0.404, 6.365, 5.151], [9.358, 7.14, 7.489], [10.32, 8.211, 3.541], [0.299, 1.79, 10.268], [0.25, 2.617, 2.43], [2.834, 9.332, 3.393], [6.537, 0.292, 5.368], [0.507, 1.188, 7.388], [8.466, 9.685, 7.593], [1.82, 9.082, 5.916], [7.821, 4.853, 8.615], [2.651, 2.728, 8.492], [2.797, 5.083, 8.835], [5.498, 7.567, 0.851], [8.369, 2.07, 8.486], [5.359, 1.365, 7.672], [5.94, 9.02, 8.665], [8.268, 1.499, 1.127], [9.408, 5.324, 2.592], [3.916, 5.448, 1.947], [2.844, 7.09, 10.178], [8.999, 0.422, 3.646], [6.417, 1.482, 2.741], [4.849, 2.652, 4.932], [1.145, 4.809, 0.815], [1.249, 1.126, 4.684], [3.411, 5.237, 4.861], [7.748, 8.838, 2.031], [4.04, 7.179, 7.264], [8.025, 7.572, 9.952], [6.755, 8.034, 6.029], [5.308, 7.307, 3.762], [4.347, 3.125, 0.428], [3.227, 1.5, 2.557]]}}, "run_times": ["melt and quench on the learned potential PET-MAD-S 1.6, 2 runs (100 atoms): 2,916 to 2,940 s each on 4 vCPUs (Intel Xeon).", "r²SCAN+rVV10 relaxation in VASP, 6 runs (100 atoms): 164 to 384 s each on 16 vCPUs (AMD EPYC, Intel Xeon).", "r²SCAN response to a field in VASP, 4 runs (100 atoms): 419 to 897 s each on 16 vCPUs (AMD EPYC, Intel Xeon).", "r²SCAN+rVV10 force constants in VASP, 4 runs (100 atoms): 369 to 629 s each on 16 vCPUs (AMD EPYC, Intel Xeon).", "r²SCAN+rVV10 elastic constants in VASP, 6 runs (100 atoms): 476 to 677 s each on 16 vCPUs (AMD EPYC, Intel Xeon).", "HSE06 levels in VASP, 4 runs (100 atoms): 83 to 130 s each on 16 vCPUs (AMD EPYC, Intel Xeon).", "r²SCAN optical spectrum in VASP, 4 runs (100 atoms): 306 to 553 s each on 16 vCPUs (AMD EPYC, Intel Xeon).", "melt and quench on the learned potential PET-MAD-S 1.6 (with VASP's single points, to correct its pressure), 4 runs (100 atoms): 5,950 to 6,187 s each on 4 vCPUs (AMD EPYC)."]}